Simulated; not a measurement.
{"formula": "LaZnGa4", "space_group": "Cmcm", "property": "electric field gradients and quadrupole couplings", "method": {"name": "r²SCAN", "program": "dft", "known_error": "In our tests on 74 crystals, 83 quadrupole couplings of various elements lay typically 10% from the measured ones, and within 25% four times in five, though small ones can be far off."}, "notes": ["The gradients are for atoms at rest. Vzz is the tensor's principal value of largest size. A coupling is the size of eQVzz/h, for the isotope's tabulated quadrupole moment Q (Stone, IAEA, INDC(NDS)-0833, 2021). A site's number counts its element's sites in the structure's order."], "caution": "Some of these results are doubtful; see the notes after them.", "values": {"sites": {"La": {"Vzz_1e21_V_per_m2": -2.96, "asymmetry": 0.61, "isotope": "139La", "quadrupole_coupling_size_MHz": 14.7, "highest_NQR_line_MHz": 3.03}, "Zn": {"Vzz_1e21_V_per_m2": -0.84, "asymmetry": 0.9, "isotope": "67Zn", "quadrupole_coupling_size_MHz": 2.47, "highest_NQR_line_MHz": 0.666}, "Ga1": {"Vzz_1e21_V_per_m2": 5.27, "asymmetry": 0.34, "Vzz_axis": "at 42° to its shortest bond (to Ga)", "isotope": "69Ga", "quadrupole_coupling_size_MHz": 21.8, "highest_NQR_line_MHz": 11.1}, "Ga2": {"Vzz_1e21_V_per_m2": 4.74, "asymmetry": 0.06, "Vzz_axis": "along a", "isotope": "69Ga", "quadrupole_coupling_size_MHz": 19.6, "highest_NQR_line_MHz": 9.8}, "Ga3": {"Vzz_1e21_V_per_m2": -5.66, "asymmetry": 0.35, "Vzz_axis": "towards a neighbouring Ga", "isotope": "69Ga", "quadrupole_coupling_size_MHz": 23.4, "highest_NQR_line_MHz": 11.9}}}, "structure": {"cell": {"a": 4.304, "b": 16.438, "c": 6.68}, "sites": [["La", "4c", 0, 0.3891, 0.25], ["Zn", "4c", 0, 0.7311, 0.25], ["Ga", "4a", 0, 0, 0], ["Ga", "4c", 0, 0.5744, 0.25], ["Ga", "8f", 0, 0.1765, 0.0581]], "relaxed_in": "r²SCAN", "starting_structure": "a calculated one from the Alexandria database"}, "ground_state": {"method": "r²SCAN", "program": "dft", "energy_above_hull_meV_per_atom": 107, "magnetic_order": "none"}, "notes_on_the_results": {"notes": ["By Löwdin's projections, Ga1's p orbital along the axis of Vzz holds 0.54 electrons, and the two across it 0.67 each on average; Ga2's p orbital along the axis of Vzz holds 0.57 electrons, and the two across it 0.71 each on average; Ga3's p orbital along the axis of Vzz holds 0.85 electrons, and the two across it 0.75 each on average. These counts move charge from anions to cations, so they compare only between sites with like neighbours, and to about 0.03 electron. In our tests an imbalance of under 0.2 electron followed the gradient poorly.", "At La and Zn, a coarser mesh of k-points may change the gradient by up to a quarter, or by 0.04 × 10²¹ V/m² where it is small.", "Where the asymmetry is near 1, Vzz's sign and axis say little."]}, "run_times": {"this_property": ["r²SCAN single point with electric field gradients (12 atoms, 750 k-points): 25 s on 16 vCPUs (Intel Xeon).", "r²SCAN single point with electric field gradients (12 atoms, 360 k-points): 68 s on 4 vCPUs (Intel Xeon).", "r²SCAN single point (12 atoms, 360 k-points): 80 s on 4 vCPUs (Intel Xeon).", "Together these used 17 vCPU-minutes."]}}